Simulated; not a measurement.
{"formula": "ScPdP", "space_group": "Pnma", "property": "band gap", "method": {"name": "HSE06, without phonons or spin–orbit coupling", "program": "dft", "known_error": "In our tests HSE06 closed several narrow gaps, of up to 0.3 eV, and an optical one of 0.75 eV. A zero can also be false where the real crystal has a lower symmetry."}, "caution": "The crystal's structure or ground state is in some doubt; see the notes after the results.", "values": {"band_gap_eV": 0.0}, "structure": {"cell": {"a": 6.588, "b": 3.824, "c": 7.513}, "sites": [["Sc", "4c", 0.0347, 0.25, 0.1831], ["Pd", "4c", 0.1451, 0.25, 0.5613], ["P", "4c", 0.243, 0.25, 0.8743]], "relaxed_in": "r²SCAN", "starting_structure": "a calculated one, made by putting other elements into a structure from the Materials Project or the Crystallography Open Database and relaxing it with the learned potential PET-OMat"}, "ground_state": {"method": "r²SCAN", "program": "dft", "energy_above_hull_meV_per_atom": 0, "band_gap_eV": 0.0, "magnetic_order": "none"}, "notes_on_the_results": {"notes": ["The valence and conduction bands overlap, by at least 0.06 eV.", "The remaining notes are on the crystal's structure and ground state.", "The ground state's bands, in r²SCAN, touch or overlap only slightly, and that functional can close a real gap."]}, "run_times": {"this_property": ["HSE06 single point with band energies (12 atoms, 72 k-points, bands at 9 k-points): 36 s on 16 vCPUs (AMD EPYC)."]}}